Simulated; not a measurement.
{"formula": "Na11Zn2O8", "space_group": "Pmm2", "property": "relaxed structure and formation energy", "method": {"name": "r²SCAN", "program": "dft", "known_error": "On oxides and halides in our tests, it missed measured formation enthalpies by 0.07 eV per atom and volumes by 1% on average. Its competing phases and elements may have used any of our builds. Put on one zero, their energies agreed within 0.13 meV per atom in nine of ten, but about one magnetic run in fifty ended in another state."}, "notes": ["A learned potential took the relaxation's first steps, and DFT finished it. No distortion of lower symmetry was looked for, except any that an order of spins or orbitals brings, so the crystal may be unstable against one.", "The hull is built from a list of measured and predicted phases of these elements, in the same method. Most of those were relaxed by a learned potential and then loosely by DFT, which in a few left the potential's cell as it was.", "The states at the Fermi level are averaged over about 0.1 eV.", "A label such as Na1 counts that element's sites, in the structure's order.", "The formation energy is relative to bcc Na, hcp Zn and O₂ molecules.", "Our list of phases has no other structure of this formula, so none was compared.", "Without a U, r²SCAN can turn an insulating oxide or halide with moments into a metal.", "r²SCAN can give a metal moments that are too large, or that the real one lacks, and can choose the wrong order."], "caution": "Some of these results are doubtful; see the notes after them.", "structure": {"cell": {"a": 7.303, "b": 7.359, "c": 5.379}, "sites": [["Na", "1a", 0, 0, 0], ["Na", "1a", 0, 0, 0.4926], ["Na", "1d", 0.5, 0.5, 0.6741], ["Na", "4i", 0.2389, 0.3001, 0.0887], ["Na", "4i", 0.2888, 0.2098, 0.5785], ["Zn", "1b", 0, 0.5, 0.5939], ["Zn", "1c", 0.5, 0, 0.0695], ["O", "2e", 0.2564, 0, 0.2613], ["O", "2f", 0.2357, 0.5, 0.428], ["O", "2g", 0, 0.2582, 0.7683], ["O", "2h", 0.5, 0.2308, 0.8794]], "relaxed_in": "r²SCAN", "before_relaxation": {"source": "a calculated one from the Open Quantum Materials Database", "space_group": "Pmm2", "cell": {"a": 7.3, "b": 7.397, "c": 5.392}, "sites": [["Na", "1a", 0, 0, 0], ["Na", "1a", 0, 0, 0.4937], ["Na", "1d", 0.5, 0.5, 0.6674], ["Na", "4i", 0.2363, 0.3025, 0.0847], ["Na", "4i", 0.288, 0.2107, 0.5751], ["Zn", "1b", 0, 0.5, 0.592], ["Zn", "1c", 0.5, 0, 0.0684], ["O", "2e", 0.2566, 0, 0.2599], ["O", "2f", 0.2387, 0.5, 0.4181], ["O", "2g", 0, 0.2563, 0.7712], ["O", "2h", 0.5, 0.2312, 0.8773]]}}, "values": {"formation_energy_eV_per_atom": -1.384, "energy_above_hull_meV_per_atom": 61, "cohesive_energy_eV_per_atom": 3.17, "band_gap_eV": 0.0, "states_at_fermi_level_per_eV_per_atom": 0.34, "unenhanced_sommerfeld_coefficient_mJ_per_K2_per_mol_of_atoms": 0.79, "density_g_per_cm3": 2.94, "volume_Å3_per_atom": 13.77, "magnetic_order": "ferromagnetic", "kind_of_order_is_decided_in_this_method": true, "net_moment_μB_per_formula_unit": 1.0, "dimensions_of_bonding": 3, "is_polar": true, "nearest_neighbours_Å": {"Zn–O": 1.94, "Na–O": 2.24}, "neighbours": {"Na1, Na2, Na3 and Na5": "4 O at 2.24 to 2.41 Å [NaO₄, with angles of 82 to 130°]", "Na4": "4 O at 2.27 to 2.47 Å [NaO₄, with angles of 87 to 128°]", "Zn1": "4 O (2 at 1.94 and 2 at 2.01 Å) [ZnO₄ tetrahedron, angles 102 to 125°]", "Zn2": "4 O (2 at 1.98 and 2 at 2.06 Å) [ZnO₄ tetrahedron, angles 105 to 120°]", "O1 and O3": "1 Zn at 2.01 to 2.06 Å and 6 Na at 2.25 to 2.47 Å", "O2 and O4": "1 Zn at 1.94 to 1.98 Å and 5 Na at 2.24 to 2.34 Å"}, "shortest_distances_of_other_pairs_Å": {"Na–Na": 2.65, "Na–Zn": 2.92}, "lowest_mixture_of_other_formulas": [{"formula": "Na6ZnO4", "space_group": "P6_3mc", "share_of_atoms": 0.748, "formation_energy_eV_per_atom": -1.461, "structure_is_from": "the Materials Project"}, {"formula": "Na10Zn4O9", "space_group": "C2", "share_of_atoms": 0.157, "formation_energy_eV_per_atom": -1.524, "structure_is_from": "the Materials Project"}, {"formula": "Na2O2", "space_group": "P-62m", "share_of_atoms": 0.095, "formation_energy_eV_per_atom": -1.196, "structure_is_from": "the Materials Project"}], "energy_above_that_mixture_meV_per_atom": 61}, "notes_on_the_results": {"notes": ["Through its 4 O, each Na shares edges with 3 to 6 Na and 0 to 1 Zn, and corners with 8 to 12 Na (Na–O–Na 78 to 162°) and 2 to 4 Zn. Through its 4 O, each Zn shares edges with 4 Na, and corners with 14 Na.", "The relaxed crystal is itself among the listed phases, one from OQMD.", "Its Fermi level lies about 0.1 eV below a gap of about 2.1 eV, with 1 hole between them for every 21 atoms. A functional without exact exchange, or a high symmetry, can spread out a carrier that the real crystal traps."]}, "run_times": {"relaxation_and_ground_state": ["The learned potential PET-MAD, first guess at the structure, which DFT may not use (21 atoms): 11 s on 4 vCPUs (AMD EPYC).", "r²SCAN single point, 2 runs (21 atoms): 34 s (120 k-points, light settings) and 79 s (54 k-points, spin-polarised) on 4 vCPUs (Intel Xeon).", "r²SCAN single point, 22 runs (spin-polarised): from 10 s (21 atoms, 128 k-points, light settings) to 96 s (42 atoms, 180 k-points) on 16 vCPUs, summing to 11 min.", "r²SCAN relaxation (21 atoms, 128 k-points, spin-polarised, 6 steps): 45 s on 16 vCPUs (Intel Xeon).", "r²SCAN single point with band energies, 2 runs (21 atoms, 360 k-points, spin-polarised): 58 s (bands at 15 k-points) and 2.3 min (bands at 170 k-points) on 16 vCPUs (Intel Xeon).", "Together these used 4.1 vCPU-hours."]}}